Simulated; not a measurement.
{"formula": "EuSe", "space_group": "Fm-3m", "property": "the optical frequencies, with the atoms that move in each", "method": {"name": "lattice dynamics at Γ, starting from the crystal as relaxed in PBE0", "program": "our DFT code", "run_in": "PBE0", "as_run": ["Our DFT code calculated the vibrations at Γ by perturbation theory in PBE0, for the relaxed crystal, in its magnetic order."], "in_general": "The harmonic frequencies at the zone centre of the primitive cell are calculated in the ground state's own method and magnetic order, for a metal or an insulator. They leave out the longitudinal shift, anharmonicity and the rest of the zone, so they can't show that a crystal is stable. Against 15 or more crystals' measurements, r²SCAN's and HSE06's highest frequency was typically 2 or 3% off, more if soft. Our DFT code gives the force constants, or VASP the forces on displaced atoms, from which our own scripts take them. The scripts impose the crystal's symmetry and the acoustic sum rule, and find the modes."}, "values": {"lowest_optical_vibration_at_Γ_in_cm⁻¹": 120, "highest_vibration_at_Γ_without_the_longitudinal_shift_in_cm⁻¹": 120}, "structure": {"cell": {"a": 6.213}, "sites": [["Eu", "4a", 0, 0, 0], ["Se", "4b", 0.5, 0.5, 0.5]], "relaxed_in": "PBE0", "starting_structure": "a measured one from the Crystallography Open Database"}, "notes_on_the_results": {"notes": ["Our DFT code calculated the vibrations at Γ by perturbation theory in PBE0, for the relaxed crystal, in its magnetic order.", "Optical vibrations at Γ in cm⁻¹: 120 (×3). Its kinetic energy is 66% Se and 34% Eu.", "Each element's frequency in cm⁻¹, if one of its atoms moved in every primitive cell, all in step, with the other atoms held, as a root mean square over sites and directions: Eu 70 and Se 97. The root mean square of all the frequencies at Γ, with the three acoustic ones as zero, is 85 cm⁻¹."]}, "run_times": {"this_calculation": ["Our DFT code, PBE0 DFPT Γ-point phonons with their ground state (2 atoms, 9×9×9 k-mesh, spin-polarised): 4.5 min on 32 vCPUs (Intel Xeon)."]}}